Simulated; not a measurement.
{"formula": "In2AsP", "space_group": "P-4m2", "property": "point defect", "of": {"defect": "interstitial As"}, "method": {"name": "HSE06 supercell at one k-point, with the atoms held where r²SCAN+rVV10 left them after a search in PBEsol, and corrected for its size", "program": "VASP 6.6.1, with our DFT code for the band gap and the permittivities, our DFT code for the step to the valence-band top, and pydefect 0.10.1 for the correction", "known_error": "This sort of defect wasn't checked systematically, but donors' levels deeper than 0.1 eV were 0.3 eV from measured ones on average, and anion vacancies' 0.5 eV. Any check of this hybrid's levels against measurement, here or in the notes, used r²SCAN's step from the supercell's highest filled level to the valence-band top. None was repeated with the hybrid's own step, which is used here. That step is calculated in our DFT code, and is taken to be the same in VASP."}, "notes": ["Charges from +1 to −3 were calculated, in a supercell of 48 atoms whose images lie 11.2 Å apart. There, at one mean-value k-point, away from Γ, VASP relaxed 23 defect structures with PBEsol, and then, with r²SCAN+rVV10, the best at each charge that the defect held. A relaxation stops, often at its first step in the second functional, once it is predicted to gain under 4 meV more in the first or 8 meV in the second, and that gain is counted. One that runs out of steps may have up to 50 meV left. The size correction (after Kumagai and Oba) uses a static permittivity of 13.9 to 14.0 by axis.", "Each charge's spin was chosen in PBEsol, at a k-point that splits degenerate levels, so a higher one may be the true one. Only its likeliest places were calculated, so a lower one may have been missed. Only the nearest neighbours are listed, so longer bonds may be left out."], "caution": "Some of these results are doubtful; see the notes after them.", "values": {"host_band_gap_eV": 0.88, "stable_charges": [1, 0], "transition_levels": [{"charges": "+1/0", "above_valence_band_eV": 0.81, "below_conduction_band_eV": 0.07}]}, "structure": {"cell": {"a": 4.231, "c": 5.98}, "sites": [["In", "2g", 0, 0.5, 0.2578], ["As", "1a", 0, 0, 0], ["P", "1c", 0.5, 0.5, 0.5]], "relaxed_in": "r²SCAN+rVV10", "starting_structure": "a calculated one from the Materials Project"}, "ground_state": {"method": "r²SCAN+rVV10", "program": "our DFT code", "energy_above_hull_meV_per_atom": 5, "magnetic_order": "none"}, "notes_on_the_results": {"notes": ["VASP then ran HSE06 on three of the defect's structures and on the perfect cell, with the atoms held. Those are the states that were stable in r²SCAN or might become so, and the hybrid hasn't tested any other charge. The valence-band top is the perfect cell's highest level, moved by HSE06's own step from its k-point to the true top, and the gap of 0.9 eV is HSE06's by our DFT code. The step from the perfect cell's highest filled level to the valence-band top is 0.16 eV, by two HSE06 runs in our DFT code on r²SCAN+rVV10's structures: the perfect supercell at its one k-point, and the crystal's own cell on a k-mesh. Having only one k-point shifts that level, usually downwards through the exact exchange, and counting the step from it cancels that error.", "As the Fermi level rises through the gap, the defect's charge goes from +1 to 0. (+1/0) lies 0.81 eV above the valence-band top and 0.07 eV below the conduction-band bottom. No negative state was found to be stable in the gap (though the crossing (0/−1) lies only 0.14 eV inside the conduction band).", "Counting from the valence-band top, the study from r²SCAN+rVV10's energies, in the same gap, has (+1/0) at 0.73 eV.", "At a charge of 0, with one unpaired electron and 72% of the atoms' spin on one As and one P, it has 1 P at 2.29 Å and 2 In at 2.55 to 2.72 Å, and one P atom has moved 1.2 Å away from it. At a charge of +1, it has 2 As at 2.43 to 2.46 Å and 1 In at 2.52 Å, and one In atom has moved 1.0 Å away from it.", "Another form of this crystal is 3 meV per atom lower, so this one may be unstable to a distortion that this supercell can't hold.", "The remaining notes are on the crystal's structure and ground state.", "At its size, the gap in r²SCAN+rVV10 is typically 20 to 40% too narrow, by our tests, and can be under half the real one."]}, "run_times": {"this_property": ["Our DFT code, r²SCAN single point, 2 runs (4 atoms): 4 s (96 k-points) and 6 s (392 k-points) on 4 vCPUs (AMD EPYC).", "Our DFT code, r²SCAN single point with band energies, 3 runs (4 atoms): from 6 s (216 k-points, bands at 3 k-points) to 10 s (216 k-points, bands at 123 k-points) on 4 vCPUs (AMD EPYC), summing to 22 s.", "Our DFT code, HSE06 single point (4 atoms, 245 k-points): 21 s on 16 vCPUs (AMD EPYC).", "Our DFT code, r²SCAN DFPT Γ-point phonons, permittivity and Born charges with their ground state (4 atoms, 392 k-points, further k-points of its own for the field's response): 32 s on 16 vCPUs (AMD EPYC).", "pydefect, finite-size charge corrections, 27 runs: 2 s each on 4 vCPUs, summing to 54 s.", "Our DFT code, HSE06 single point of the perfect supercell for the step to the valence-band top (48 atoms, 1 k-point): 8 s on 16 vCPUs (Intel Xeon).", "Our DFT code, HSE06 single point with band edges for the step to the valence-band top (4 atoms, 180 k-points): 4 s on 16 vCPUs (Intel Xeon).", "Its runs, timed or not, include those on the perfect crystal, and the semilocal search for the defect's structures."]}}